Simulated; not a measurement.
{"formula": "GdCuO2", "space_group": "R-3m", "property": "surface energy and band edges", "of": {"face": "(0 1 -1 5)", "termination": "half a plane of Cu, with GdO2 at 1.15 Å beneath it as cut"}, "method": {"name": "r²SCAN on a slab, with HSE06 for the band edges that are marked so", "program": "dft", "known_error": "Magnets with a gap are untested, and on ten faces of other crystals ionisation energies were on average 0.8 eV too low in r²SCAN and 0.4 eV off in HSE06, and up to 1.7 and 1.1 too low."}, "notes": ["The slab was started in the crystal's magnetic order, and no other was tried at the face.", "The band edges are the crystal's own, and leave out the face's states in the gap.", "The moments are sizes, for each element's outermost atoms, however deep those lie. Each is within a sphere whose radius is about 0.4 of its atom's shortest bond, so a change in that bond at the face changes the value by that alone.", "The cut leaves half of one plane on each side, and a face that ends in a whole plane can have very different values.", "The cut breaks 7.2 Gd–O (2.33 Å) and 3.6 Cu–O (1.80 Å) bonds per nm², for the two new faces together.", "The slab's atoms weren't shaken in DFT, so any distortion that orders the orbitals at the face may have been missed. In our tests with a U on six faces whose ions have a choice of orbitals, shaking lowered two surface energies, by 12 and 23%.", "The slab is bare and stoichiometric. A learned potential (PET-OMat, with Tb for Gd) chose its cut and starting positions, from which r²SCAN relaxed it, with its middle held. A reconstruction may have been missed.", "The remaining notes are on the crystal's structure and ground state.", "r²SCAN binds monovalent Cu in oxides too weakly against divalent Cu and the metal, by about 0.1 eV for each Cu atom in our test against measurement. So it makes Cu₂O unstable against CuO and Cu, though the real one is stable.", "The gap in r²SCAN is typically 20 to 30% too narrow, by our tests.", "r²SCAN can choose the wrong magnetic order, or give one to a crystal that really has none."], "caution": "Some of these results are doubtful; see the notes after them.", "structure": {"cell": {"a": 3.612, "c": 16.998}, "sites": [["Gd", "3a", 0, 0, 0], ["Cu", "3b", 0, 0, 0.5], ["O", "6c", 0, 0, 0.3939]], "relaxed_in": "r²SCAN", "starting_structure": "a calculated one, made by putting other elements into a structure from the Materials Project or the Crystallography Open Database and relaxing it with the learned potential PET-OMat", "slab": {"atoms": 80, "thickness_A": 23.0, "surface_cell": {"a": 3.61, "b": 15.4, "gamma": 90.0}}}, "values": {"surface_energy_J_per_m2": 1.08, "ionisation_energy_eV": 4.47, "electron_affinity_eV": 1.55, "ionisation_energy_hse06_eV": 5.1, "electron_affinity_hse06_eV": 1.21, "gap_at_face_eV": 1.9, "filled_surface_states_above_valence_top_eV": 0.15, "empty_surface_states_below_conduction_bottom_eV": 0.87, "tensile_surface_stress_averaged_over_directions_N_per_m": 1.0, "outer_atoms_move_out_from_slab_middle_A": {"Cu": -1.04}, "moment_within_spheres_of_topmost_atoms_μB": {"Gd": 6.82}, "their_moment_within_spheres_in_the_crystal_μB": {"Gd": 6.86}}, "ground_state": {"method": "r²SCAN", "program": "dft", "energy_above_hull_meV_per_atom": 22, "magnetic_order": "antiferromagnetic"}, "notes_on_the_results": {"notes": ["Relaxing moves Cu atoms by up to 1.3 Å, so the values are of a face that has rearranged, and may no longer end as it was cut.", "The surface stress isn't converged with thickness: a thinner slab gives 1.3 N/m.", "Another cut of this face gives 1.11 J/m²."]}, "run_times": {"this_property": ["The learned potential PET-OMat, first guess at the structure, which DFT may not use (8 atoms): 7 s on 4 vCPUs (Intel Xeon).", "The learned potential PET-OMat, screening and relaxations of candidate slabs, 3 runs (at most 96 atoms): from 41 s (1 face) to 4.0 min (12 faces) on 16 vCPUs, summing to 6.3 min.", "r²SCAN relaxation in a fixed cell (32 atoms, 9 k-points, spin-polarised, cell with vacuum, 4 steps): 94 s on 4 vCPUs (AMD EPYC 9R45).", "r²SCAN relaxation in a fixed cell, 7 runs (spin-polarised, cell with vacuum): from 30 s (48 atoms, 6 k-points, 5 steps) to 5.3 min (80 atoms, 10 k-points, 7 steps) on 16 vCPUs, summing to 13 min.", "r²SCAN single point, 3 runs (spin-polarised): from 18 s (8 atoms, 108 k-points) to 80 s (32 atoms, 12 k-points, cell with vacuum) on 4 vCPUs, summing to 2.0 min.", "r²SCAN single point, 12 runs (spin-polarised): from 7 s (16 atoms, 72 k-points) to 2.9 min (80 atoms, 12 k-points, cell with vacuum) on 16 vCPUs, summing to 11 min.", "r²SCAN single point with band energies, 4 runs (spin-polarised, cell with vacuum): from 89 s (72 atoms, 8 k-points, bands at 17 k-points) to 4.8 min (80 atoms, 12 k-points, bands at 21 k-points) on 16 vCPUs, summing to 13 min.", "r²SCAN single point with band energies (8 atoms, 64 k-points, bands at 1 k-point, spin-polarised): 10 s on 4 vCPUs (Intel Xeon).", "HSE06 single point with band energies (8 atoms, 64 k-points, bands at 2 k-points, spin-polarised): 29 s on 16 vCPUs (AMD EPYC).", "HSE06 single point, 4 runs (4 k-points, spin-polarised, cell with vacuum): from 46 s (32 atoms) to 2.9 min (48 atoms) on 16 vCPUs, summing to 8.5 min.", "Together these used 14 vCPU-hours.", "These runs were for 4 cuts of its faces together."]}}